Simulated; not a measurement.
{"formula": "La5Sc4", "space_group": "I4/mmm", "property": "Bader charges", "method": {"name": "r²SCAN, with Bader's analysis of the density", "program": "our DFT code", "known_error": "In our tests on over 100 crystals, our DFT code's and VASP's mean charges of an element differed by 0.01 e in the median, and by about 0.3 e at most, in perchlorates, where our DFT code's match a calculation with all the electrons."}, "notes": ["Sites are numbered by element in the order of the structure's list, and are given only where an element's atoms differ by 0.05 e or more.", "A Bader charge is not an oxidation state: in a salt it's usually smaller, and in an alloy it also counts how the atoms share the space.", "Our own script averages the atoms' charges, and gives any maximum of the density on a bond between two like atoms of a non-metal or metalloid to those atoms.", "Electrons between the atoms, as in an electride, count as an atom's unless the density has a maximum there.", "The remaining notes are on the crystal's structure and ground state.", "r²SCAN can give a metal moments that are too large, or that the real one lacks, and can choose the wrong order."], "values": {"mean_charges_e": {"La": -0.02, "Sc": 0.11}, "charges_of_unlike_sites_e": {"La1": -0.15, "La2": 0.01}, "mean_basin_volumes_Å3": {"La": 35.5, "Sc": 26.6}, "electrons_outside_the_atoms_per_formula_unit": 0.36}, "structure": {"cell": {"a": 10.755, "c": 4.967}, "sites": [["La", "2a", 0, 0, 0], ["La", "8h", 0.332, 0.332, 0], ["Sc", "8i", 0.3507, 0, 0]], "relaxed_in": "r²SCAN", "starting_structure": "a calculated one from the Alexandria database"}, "ground_state": {"method": "r²SCAN", "program": "our DFT code", "energy_above_hull_meV_per_atom": 84, "magnetic_order": "ferrimagnetic"}, "notes_on_the_results": {"notes": ["The density has maxima away from the nuclei, whose 0.36 electrons per formula unit belong to no atom."]}, "run_times": {"this_property": ["Our DFT code, r²SCAN single point with Bader charges (9 atoms, 320 k-points, spin-polarised): 97 s on 4 vCPUs (Intel Xeon)."]}}